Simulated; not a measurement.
{"formula": "ZrO2", "space_group": "I4_1/amd", "property": "effective masses", "method": {"name": "r²SCAN without spin–orbit coupling or phonons, as the bare bands' conductivity masses, averaged over each edge's carriers at 300 K", "program": "The DFT code and BoltzTraP2 26.3.1", "known_error": "In our tests against HSE06 with spin–orbit coupling, r²SCAN's mean masses were 8% off for the electrons of 12 semiconductors and 13% off for the holes of nine, which were mostly too light."}, "notes": ["A carrier's mass is the harmonic mean over directions.", "The distance to the next band is the least at one k-point, among the states within 0.1 eV of the edge.", "Coordinates of k are in the reciprocal axes of the conventional cell.", "The remaining notes are on the crystal's structure and ground state.", "The gap in r²SCAN is typically 20 to 30% too narrow, by our tests."], "values": {"electron_mass_mₑ": 0.67, "electron_masses_by_direction_mₑ": {"in the ab plane": 0.49, "along c": 2.4}, "electron_density_of_states_mass_mₑ": 0.82, "effective_density_of_conduction_states_at_300_K_per_cm3": 1.8e+19, "conduction_bottom_at": "Γ", "distance_to_the_next_conduction_band_eV": 0.85, "hole_mass_mₑ": 2.2, "hole_masses_by_direction_mₑ": {"in the ab plane": 2.2, "along c": 2.1}, "hole_density_of_states_mass_mₑ": 6.6, "effective_density_of_valence_states_at_300_K_per_cm3": 4.3e+20, "valence_top_at": "zone-boundary point k = (0, 0, 1)", "distance_to_the_next_valence_band_eV": 0.0}, "structure": {"origin_choice": 2, "cell": {"a": 4.014, "c": 10.695}, "sites": [["Zr", "4a", 0, 0.75, 0.125], ["O", "8e", 0, 0.25, 0.0764]], "relaxed_in": "r²SCAN", "starting_structure": "a calculated one from the Alexandria database"}, "ground_state": {"method": "r²SCAN", "program": "dft", "energy_above_hull_meV_per_atom": 48, "magnetic_order": "none"}, "notes_on_the_results": {"notes": ["Two bands meet at the valence top, to within 5 meV.", "The remaining notes are on the crystal's structure and ground state.", "The crystal lies 48 meV per atom above another structure of this formula, a measured one (COD 2300296) in space group P2_1/c."]}, "run_times": {"this_property": ["r²SCAN single point with band energies, 7 runs (6 atoms, 128 k-points): from 3 s (bands at 1 k-point) to 12 s (bands at 320 k-points) on 4 vCPUs (Intel Xeon), summing to 56 s.", "BoltzTraP2, band interpolation and Boltzmann transport (6 atoms, 6 bands, 615 irreducible k-points): 49 s on 4 vCPUs (AMD EPYC).", "Together these used 7.0 vCPU-minutes."]}}